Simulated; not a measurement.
{"film": "amorphous In–Zn oxide (In:Zn = 1:5)", "defect": "one added H", "method": "Plane-wave PAW DFT in VASP 6.6.1, with the potentials In_d, Ga_d_GW, Zn, O and H, at 450 eV, in a periodic amorphous cell of about 72 metal atoms, made self-consistent at the one k-point (¼, ¼, ¼). Each run begins with a rough one in PBEsol, which in a charged cell gives a BRMIX warning, as it starts from neutral atoms. Every run is a single point at a structure that r²SCAN relaxed in our DFT code, in a cell that a learned potential had quenched. A defect's structure is a minimum from a search about one site. It needn't be the lowest there, nor its charge the stable one. The cell has one defect for about 100 O, and a uniform background cancels any charge. Its O are matched to the perfect film's by the least movement, which also names any vacant site, and a distance from the defect is from the nearest of that site and its H. r²SCAN and LAK are meta-GGAs, and HSE06 is a screened hybrid. A quadrupole coupling, as NMR sees it, is C_Q = eQV_zz/h, where V_zz is the largest principal value in size of the electric field gradient at the nucleus, with the atoms at rest and no spin. η is that tensor's asymmetry, from 0 to 1, and near 1 the sign of C_Q means little. Q is 2.85783 for ²H, −25.58 for ¹⁷O, 772 for ¹¹⁵In, 107 for ⁷¹Ga and 122 for ⁶⁷Zn, in mb (Pyykkö, Mol. Phys. 116, 1328, 2018), the last good to 8%. The cores are frozen, so their polarisation is left out. The atoms described are any H, any hydroxyl's O, the nearest metal to any H on metal and, where electrons are trapped, the nearby metal or pair of metals whose spheres gain most s electrons in r²SCAN. Beside an H, those must also match the metals that hold the electrons in our DFT code. If that leaves no O or no metal, the most changed one is added, which is that within 4 Å whose 1s level the defect moves most, up or down. In, Ga and Zn count as bonded to O within 2.65, 2.35 and 2.5 Å, and to H within 2.45, 2.2 and 2.25, and H to O within 1.3.", "film's_making": "The film is modelled by 6 cubic, periodic and stoichiometric cells of 150 atoms, with no surface and no hydrogen of their own. A learned potential cooled each from a melt, at 30 K/ps from 1,900 to 700 K, at no pressure. Most compositions were cooled more slowly, but those like this one then tend to crystallise. 2 more of this film's cells were dropped for beginning to crystallise. r²SCAN relaxed the cells to zero pressure, though a cube keeps a shear stress of about 1 GPa, and aged them: it put a vacancy (neutral, and +2) or a proton at each O, or a hydride beside each metal atom, relaxed, undid that and relaxed again, and kept any form that was over 0.04 eV lower with no O–O or metal–metal bond. A wider search can still find lower ones. A sputtered or ALD film isn't made so, and its structure may differ.", "known_errors": "Against PySCF's r²SCAN with all electrons in 11 small molecules, the gradients at In, Ga and Zn were on average 10 to 12% too small with the usual potentials, and 2 to 4% with semicore ones, which free the next s and p shells. With either they were about 4% too small at O, and 3% too large at H. In four cells of amorphous InGaZnO₄, semicore potentials raised In's by 10%, Ga's by 9% and Zn's by 4%. No value here is corrected for that. In five defects' cells with the usual potentials, a cutoff of 600 eV or four k-points moved an element's in r²SCAN by under 1% on average. No larger cell was tried, and no second code has repeated a film.", "lab_check": "Against seven measured couplings of Zn, Ga and O in crystalline oxides and hydroxides, r²SCAN's median miss was 20%, which misses our bar of 15%, LAK's 20% and HSE06's 18%. r²SCAN's were 20 to 26% too small at three Ga, 43% at the one Zn, and up to 17% too large at three O. With semicore potentials, which we tried afterwards, its median miss was 18%. We found none at In or H, or in a film.", "series": "Quadrupole couplings: added H atoms in amorphous In–Zn oxide (In:Zn = 1:5)", "cell": {"name": "cell 5, site 81", "atoms_with_no_defect": "In12 Zn60 O78", "side_Å": 12.18, "film's_density_g/cm³": 5.92}, "charge": "−1", "hydrogen_is": "a hydroxyl", "atoms_within_4_Å_of_the_defect_or_described_below,_by_their_numbers_in_this_cell,_xyz_in_Å": "H 150: 0.00 0.00 0.00; O 121: -0.74 -0.33 0.58; Zn 26: 0.80 0.66 -1.76; Zn 53: 2.09 0.95 0.28; Zn 12: -0.73 0.39 2.34; Zn 40: -1.45 -2.06 0.07; Zn 65: -2.68 0.52 0.38; O 103: 2.42 -0.18 1.89; O 78: -0.62 -2.57 -1.60; O 120: -2.92 -1.01 -0.93; O 82: -2.19 2.39 0.47; O 106: 0.49 -2.58 2.03; O 81: 0.19 2.16 2.57; Zn 36: 2.22 -2.12 1.41; In 3: -1.78 -0.97 -2.74; O 123: -0.05 -0.08 -3.48; Zn 38: -1.15 3.21 -0.88; O 138: -2.66 -0.08 2.39; O 139: 3.53 0.59 -0.95; Zn 48: 1.21 -3.19 -1.64; O 144: 2.63 -2.76 -0.38; Zn 18: 1.62 0.75 3.40; Zn 63: 1.14 3.41 1.36; O 80: 1.64 1.93 -2.95", "about_this_form": ["In r²SCAN this form's highest filled level lies over the conduction edge or within 0.3 eV of it, so in a larger cell the band may take its electrons.", "Its H is bonded as at charge +1, and metals nearby trap the two further electrons. Except in Ga-rich films with no In, such forms nearly always lie over their site's form at +1 in HSE06, even with the Fermi level at the conduction edge."], "nuclei": [{"nucleus": "²H of atom 150", "is": "a hydroxyl's H", "neighbours_(and_how_many_O_each_metal_has)": "nearest O at 0.994 and 3.08 Å; its O has Zn at 1.91 Å (4 O), Zn at 1.94 Å (4 O), Zn at 2.13 Å (5 O)", "C_Q_MHz": {"r²SCAN": 0.214, "LAK": 0.21, "HSE06": 0.215}, "η": {"r²SCAN": 0.07, "LAK": 0.07, "HSE06": 0.07}}, {"nucleus": "¹⁷O of atom 121", "is": "a hydroxyl's O", "neighbours_(and_how_many_O_each_metal_has)": "Zn at 1.91 Å (4 O), Zn at 1.94 Å (4 O), Zn at 2.13 Å (5 O); H at 0.994 Å", "from_the_defect_Å": 0.99, "in_the_perfect_film": "Zn at 1.98 Å (4 O), Zn at 2.00 Å (4 O), Zn at 2.00 Å (4 O), Zn at 2.14 Å (5 O)", "moved_from_there_Å": 1.13, "in_the_perfect_film_in_r²SCAN": {"C_Q_MHz": -3.44, "η": 0.97}, "C_Q_MHz": {"r²SCAN": -4.68, "LAK": -4.79, "HSE06": -4.65}, "η": {"r²SCAN": 0.88, "LAK": 0.8, "HSE06": 0.91}}, {"nucleus": "⁶⁷Zn of atom 26", "is": "a metal with a share of the trapped electrons", "neighbours": "O at 1.94 and 2.06 Å; nearest metal Zn at 2.43 Å", "from_the_defect_Å": 2.04, "in_the_perfect_film": "O at 1.99, 2.00, 2.04 and 2.11 Å; nearest metal Zn at 2.66 Å", "moved_from_there_Å": 1.78, "s_electrons_gained_in_r²SCAN": 0.2, "in_the_perfect_film_in_r²SCAN": {"C_Q_MHz": 34.0, "η": 0.32}, "C_Q_MHz": {"r²SCAN": 40.7, "LAK": 41.5, "HSE06": 41.5}, "η": {"r²SCAN": 0.81, "LAK": 0.82, "HSE06": 0.85}}, {"nucleus": "⁶⁷Zn of atom 53", "is": "a metal with a share of the trapped electrons", "neighbours": "O at 1.93, 1.99 and 2.00 Å; nearest metal Zn at 2.43 Å", "from_the_defect_Å": 2.31, "in_the_perfect_film": "O at 1.92, 1.98, 2.00 and 2.02 Å; nearest metal Zn at 2.78 Å", "moved_from_there_Å": 0.42, "s_electrons_gained_in_r²SCAN": 0.06, "in_the_perfect_film_in_r²SCAN": {"C_Q_MHz": -14.7, "η": 0.88}, "C_Q_MHz": {"r²SCAN": 9.4, "LAK": 9.8, "HSE06": 9.8}, "η": {"r²SCAN": 0.44, "LAK": 0.44, "HSE06": 0.39}}], "other_atoms_within_4_Å": {"columns": "the atom (and its neighbours), its distance from the defect in Å, C_Q in MHz in the perfect film in r²SCAN, the same here in r²SCAN, LAK and HSE06, and η here in r²SCAN", "rows": ["Zn 12 (4 O) 2.49 21.4 21.5 21.9 21.9 0.84", "Zn 40 (4 O, was 5 O) 2.52 13.5 22.8 23.2 23.4 0.70", "Zn 65 (5 O, was 4 O) 2.76 12.3 17.0 17.3 17.1 0.81", "O 103 (Zn4) 3.08 -2.57 3.23 3.07 3.31 0.29", "O 78 (InZn3) 3.09 -1.92 2.05 1.92 2.15 0.90", "O 120 (In2Zn2) 3.23 4.24 2.38 2.13 2.57 0.36", "O 82 (Zn4) 3.28 -1.80 2.88 2.76 2.95 0.13", "O 106 (InZn2, was InZn3) 3.32 1.86 3.98 3.67 4.18 0.35", "O 81 (Zn5, was Zn4) 3.37 -2.00 -2.12 -2.05 -2.14 0.24", "Zn 36 (4 O) 3.38 32.6 24.3 24.7 24.7 0.51", "In 3 (5 O) 3.41 -180 -125 -124 -134 0.61", "O 123 (In2Zn2) 3.48 3.75 -1.64 -1.52 -1.78 0.80", "Zn 38 (4 O) 3.52 -26.2 18.6 19.0 19.0 0.94", "O 138 (Zn5, was Zn4) 3.57 2.45 2.71 2.63 2.82 0.74", "O 139 (InZn3) 3.70 1.54 1.64 1.56 1.72 0.64", "Zn 48 (4 O) 3.79 26.4 23.9 24.5 24.3 0.66", "O 144 (Zn4) 3.83 0.93 -0.92 -0.82 -0.96 0.63", "Zn 18 (4 O) 3.84 31.0 28.6 29.1 29.2 0.56", "Zn 63 (4 O) 3.84 15.2 13.7 14.0 14.0 0.57", "O 80 (InZn3) 3.89 1.96 -2.36 -2.24 -2.55 0.55"]}, "run_times": ["r²SCAN ground state, with core levels and field gradients, in VASP, 2 runs (150 to 151 atoms): 303 to 380 s each on 16 vCPUs (Intel Xeon).", "LAK ground state, with core levels and field gradients, in VASP (151 atoms): 352 s on 16 vCPUs (Intel Xeon).", "HSE06 ground state, with core levels and field gradients, in VASP (151 atoms): 1,937 s on 16 vCPUs (AMD EPYC)."]}